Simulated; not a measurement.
{"formula": "MnTiO4", "space_group": "P2/c", "property": "refractive index and optical absorption", "method": {"name": "r²SCAN+U by independent particles, moved to HSE06's gap, without excitons, local fields, phonons or spin–orbit coupling", "program": "dft", "known_error": "We have no test on magnets, and in our tests on 54 other crystals with direct gaps over 1.2 eV, it missed the refractive index measured below the gap by 3% on average."}, "notes": ["In a magnet one shift for all transitions is crude, and those within an ion's own shell, which colour many such crystals, are missing.", "The onsets share the error of HSE06's gap. In our tests on 44 magnetic insulators of 3d metals, HSE06 missed the measured gap, mostly an edge of absorption, by 0.7 eV on average, and was usually too wide.", "The remaining notes are on the crystal's structure and ground state.", "In our tests on oxides, the gap in r²SCAN with a U missed measured ones by 0.5 eV on average, and was about as often too wide as too narrow.", "r²SCAN+U can choose the wrong magnetic order, or give one to a crystal that really has none."], "values": {"refractive_index_at_long_wavelengths": 2.6, "electronic_permittivity": 6.78, "refractive_index_at_589_nm": 2.79, "refractive_index_at_589_nm_by_polarisation": {"at 34° from a": 2.72, "along b": 2.76, "at 35° from c": 2.89}, "birefringence_at_long_wavelengths": 0.132, "birefringence_at_589_nm": 0.169, "abbe_number": 10, "onset_of_direct_absorption_at_1_per_μm_eV": 3.09, "onset_above_band_gap_eV": 0.12, "onset_of_direct_absorption_at_10_per_μm_eV": 3.19, "direct_absorption_at_589_nm_per_μm": 0, "efficiency_of_an_ideal_solar_cell_0.5_μm_thick_by_direct_absorption_percent": 3.4}, "structure": {"cell": {"a": 4.419, "b": 5.4, "c": 4.886, "beta": 91.41}, "sites": [["Mn", "2e", 0, 0.1435, 0.25], ["Ti", "2f", 0.5, 0.6567, 0.25], ["O", "4g", 0.2254, 0.1125, 0.9263], ["O", "4g", 0.2655, 0.3798, 0.4143]], "relaxed_in": "r²SCAN+U (U = 1.7 eV on Mn and 1.4 eV on Ti)", "starting_structure": "a calculated one from the Alexandria database"}, "ground_state": {"method": "r²SCAN+U", "program": "dft", "energy_above_hull_meV_per_atom": 28, "magnetic_order": "antiferromagnetic"}, "notes_on_the_results": {"notes": ["Every transition is moved up by 1.09 eV, which makes the least direct gap 3.09 eV, as in HSE06. The band gap in HSE06 is 2.97 eV, and without phonons nothing is absorbed between the two.", "The transition across r²SCAN+U's least direct gap is weak: its Kane energy 2|p|²/m is 0.17 eV, as a mean over polarisations. No transition at that point up to 3.0 eV higher has a mean Kane energy of 1 eV. But absorption is strong just above that gap, so the transition across the least direct gap doesn't describe the edge.", "Some polarisation reaches 1 per μm at 3.09 eV, and at 3.18 eV all of them do, a spread of 0.09 eV. The first polarisation lies at 23° from a and the last at 24° from c, 87° apart.", "Up to 10 eV, the mean ε₂, smoothed by 0.1 eV, has a peak of 11 at 5.0 eV.", "Sunlight (AM1.5G) offers 2.0 mA/cm² above the band gap of 2.97 eV, of which a film 500 nm thick on a mirror, with no reflection at its front, absorbs 1.4 by direct transitions. With only the radiative loss of a perfect absorber with that gap, a film's efficiency would be 3.4%.", "The remaining notes are on the crystal's structure and ground state.", "Another structure of this formula, one from Alexandria in space group P2_1/c, lies 9 meV per atom below the crystal."]}, "run_times": {"this_property": ["HSE06 single point with band energies (24 atoms, 36 k-points, bands at 12 k-points, spin-polarised): 63 s on 16 vCPUs (AMD EPYC).", "r²SCAN+U single point with independent-particle optics (24 atoms, 180 k-points, 90-point k-mesh for the optics, 200 bands, k·p interpolation between the k-points, spin-polarised): 90 s on 16 vCPUs (AMD EPYC).", "r²SCAN+U single point with independent-particle optics (24 atoms, 180 k-points, 1 k-point for the optics, 72 empty bands, spin-polarised): 30 s on 16 vCPUs (AMD EPYC).", "Together these used 49 vCPU-minutes."]}}